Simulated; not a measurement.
{"formula": "Sn3N4", "space_group": "Fd-3m", "property": "relaxed structure and ground state", "method": {"name": "rev-vdW-DF2", "program": "VASP 6.6.1", "in_general": "The crystal is relaxed with density functional theory in VASP, a plane-wave PAW code, using rev-vdW-DF2, a nonlocal van der Waals functional, with spin. DFT starts from a learned potential's guess (PET-MAD or PET-OMat) where that lies near the starting structure, and from the starting structure too where the guess goes far. A few collinear magnetic orders are tried wherever a moment survives, and the relaxation keeps the starting symmetry unless such an order lowers it. All this is at 0 K, for perfectly ordered crystals, without zero-point energy, spin–orbit coupling or a Hubbard U. VASP gives the energies, forces and stresses, and our own optimiser moves the atoms and the cell, with the stress corrected for the finite cutoff."}, "structure": {"origin_choice": 2, "cell": {"a": 9.098}, "sites": [["Sn", "8a", 0.125, 0.125, 0.125], ["Sn", "16d", 0.5, 0.5, 0.5], ["N", "32e", 0.2591, 0.2591, 0.2591]], "relaxed_in": "rev-vdW-DF2", "starting_structure": "a calculated one from the Materials Project", "before_relaxation": {"space_group": "Fd-3m", "origin_choice": 2, "cell": {"a": 9.048}, "sites": [["Sn", "8a", 0.125, 0.125, 0.125], ["Sn", "16d", 0.5, 0.5, 0.5], ["N", "32e", 0.259, 0.259, 0.259]]}}, "values": {"volume_Å3_per_atom": 13.45, "density_g_per_cm3": 7.27, "formation_energy_eV_per_atom": 0.093, "band_gap_eV": 0.32, "least_direct_gap_eV": 0.32, "magnetic_order": "none"}, "notes_on_the_results": {"notes": ["Relaxed Sn₃N₄: space group Fd-3m, 14 atoms in the primitive cell, 13.45 Å³ per atom, 7.27 g/cm³", "Neighbours: Sn1 has 4 N at 2.11 Å [SnN₄ tetrahedron]. Sn2 has 6 N at 2.19 Å [SnN₆ octahedron, angles 86 to 94°]. N has 4 Sn (1 at 2.11 and 3 at 2.19 Å). The shortest Sn–Sn distance is 3.22 Å.", "Formation energy: 0.093 eV per atom, from grey Sn (space group Fd-3m) and N₂ molecules.", "Magnetism: no moments survive from a start with parallel spins.", "Band gap (rev-vdW-DF2): 0.32 eV, direct, at Γ."]}, "run_times": {"this_calculation": ["VASP, rev-vdW-DF2 single point, 2 runs (14 atoms): 47 s (3×3×3 k-mesh, spin-polarised, light settings) and 56 s (5×5×5 k-mesh) on 16 vCPUs (AMD EPYC).", "The learned potential PET-OMat, finite-difference Hessian to precondition DFT's relaxation (14 atoms): 8 s on 4 vCPUs (Intel Xeon).", "VASP, rev-vdW-DF2 relaxation (14 atoms, 4×4×4 k-mesh, 5 steps): 4.0 min on 16 vCPUs (Intel Xeon).", "VASP, rev-vdW-DF2 single point with band energies (14 atoms, 5×5×5 k-mesh, bands at 49 k-points): 2.6 min on 16 vCPUs (AMD EPYC).", "Together these used 2.2 vCPU-hours."]}}